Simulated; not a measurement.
{"formula": "ScCoNiSi2", "space_group": "I-4m2", "property": "magnetocrystalline anisotropy and orbital moments", "method": {"name": "r²SCAN with spin–orbit coupling, in the projected form, by second variation, summed by tetrahedra", "program": "dft", "known_error": "On 20 ferromagnetic metals in our tests, given their measured structures and orders, it had the measured easy direction for 16 and the anisotropy constant within a factor of two for 10, but another order can reverse its sign. r²SCAN has no unique form for spins that can tilt. On 60 random magnets with small cells, in the DFT code but with smearing, older PAW data and coarser k-meshes, the spin–orbit part in its multicollinear form, which we trust less, differed from the projected form's by a median of 21%, and had the other sign for 6. In the projected form, second variation came within 10% of self-consistent runs for 56 of the 58 of those that had both."}, "notes": ["The anisotropy is for 0 K, and includes the dipolar energy. We haven't tested the orbital moments against measurements.", "The remaining notes are on the crystal's structure and ground state.", "r²SCAN puts the magnetic metals Cr, Fe and Co too low in energy beside many of their compounds, so one that has been made can seem unstable, most of all where that element is among its competing phases.", "r²SCAN can give a metal moments that are too large, or that the real one lacks, and can choose the wrong order."], "values": {"anisotropy_constant_MJ_per_m3": -0.17, "anisotropy_energy_meV_per_magnetic_atom": -0.073, "easy_plane_at_right_angles_to": "c", "direction_is_clear_of_the_k_point_error": true, "spin_magnetisation_T": 0.18, "orbital_moments_μB": {"spins along c": {"Sc": 0.005, "Co": 0.035, "Ni": 0.012}, "spins along a": {"Sc": 0.005, "Co": 0.028, "Ni": 0.004}}}, "structure": {"cell": {"a": 3.791, "c": 9.511}, "sites": [["Sc", "2a", 0, 0, 0], ["Co", "2c", 0, 0.5, 0.25], ["Ni", "2d", 0, 0.5, 0.75], ["Si", "4e", 0, 0, 0.3767]], "relaxed_in": "r²SCAN", "starting_structure": "a calculated one from the Alexandria database"}, "ground_state": {"method": "r²SCAN", "program": "dft", "energy_above_hull_meV_per_atom": 1, "magnetic_order": "ferromagnetic"}, "notes_on_the_results": {"notes": ["Spin–orbit coupling is added to the collinear state by second variation. In r²SCAN the spin moments within atomic spheres are Sc 0.04, Co 0.88, Ni 0.25 μB.", "The spins lie in the plane at right angles to c. Along c they cost 0.073 meV per magnetic atom more, so K = −0.171 MJ/m³, to within about 0.017 from the k-points and how they are summed.", "In meV per magnetic atom, the energy along a less that along c is made of −0.070 from spin–orbit coupling in second variation with smearing, −0.001 from removing the smearing and −0.003 from the dipolar fields between the atoms (without a sample's shape). Half the change in each element's spin–orbit energy is Sc −0.003, Co −0.027, Ni −0.042, Si +0.003. That splits what two elements cause together equally between them, and would add up to the first part if second order were exact.", "Orbital moments are means over a site's atoms, projected on orthogonalised (Löwdin) atomic orbitals, in second variation, and positive where parallel to the atom's spin.", "The anisotropy field 2|K|/M would be 2.35 T, but no field, magnetic hardness or energy product is given as a value where μ₀M is under 0.2 T.", "The dipolar part is summed over the spin density of the run without spin–orbit coupling. It leaves out each atom's field on itself, taking an atom to be all the points that lie nearest to it.", "In its projected form, r²SCAN sees the spin density only along the direction that is being tested, so a tilt of the spins away from that direction has no exchange field.", "The finest k-mesh has 15,552 points. The directions' energies are summed on it by tetrahedra, which have no smearing but converge more slowly with the k-mesh. The density, the spin and orbital moments and the elements' shares have a Gaussian smearing of 0.1 eV. The PAW data and the cutoff, of 561 eV, are the defaults of the DFT code."]}, "run_times": {"this_property": ["r²SCAN single point (5 atoms, 576 k-points, spin-polarised): 15 s on 4 vCPUs (Intel Xeon).", "NumPy and SciPy, dipolar sum over the spin density: 2 s on 4 vCPUs (Intel Xeon).", "r²SCAN single point with force-theorem magnetic anisotropy, continued from the converged state, 2 runs (5 atoms, 576 k-points, spin-polarised): 94 s (4,608-point k-mesh for the non-self-consistent bands) and 3.3 min (15,552-point k-mesh for the non-self-consistent bands) on 4 vCPUs (Intel Xeon).", "Together these used 21 vCPU-minutes."]}}